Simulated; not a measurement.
{"formula": "Bi2W2O9", "space_group": "Pbcn", "property": "point defect", "of": {"defect": "C on O's site", "site": ["O", "8d", 0.2498, 0.012, 0.4141]}, "method": {"name": "HSE06 supercell at one k-point, with the atoms held where r²SCAN left them after a search in PBEsol, and corrected for its size", "program": "VASP 6.6.1, with our DFT code for the band gap and the permittivities, and pydefect 0.10.1 for the correction", "known_error": "Only two deep acceptors' levels were checked, which were 0.06 and 0.13 eV deeper than measured."}, "notes": ["In such a compound of Bi and W, HSE06's gap may be too wide as well as too narrow, and the levels' depths err with it."], "caution": "Some of these results are doubtful; see the notes after them.", "structure": {"cell": {"a": 23.836, "b": 5.436, "c": 5.458}, "sites": [["Bi", "8d", 0.1963, 0.2282, 0.1342], ["W", "8d", 0.0764, 0.2543, 0.6666], ["O", "4c", 0, 0.6911, 0.25], ["O", "8d", 0.0655, 0.0424, 0.4254], ["O", "8d", 0.0879, 0.4694, 0.9937], ["O", "8d", 0.1515, 0.1809, 0.7268], ["O", "8d", 0.2498, 0.012, 0.4141]], "relaxed_in": "r²SCAN", "starting_structure": "a measured one from the Crystallography Open Database"}, "values": {"host_band_gap_eV": 3.57, "stable_charges": null, "transition_levels": [{"charges": "+4/-2", "above_valence_band_eV": null, "below_conduction_band_eV": null}]}, "ground_state": {"method": "r²SCAN", "program": "our DFT code", "energy_above_hull_meV_per_atom": 0, "magnetic_order": "none"}, "notes_on_the_results": {"notes": ["Charges from +4 to −2 were calculated, in a supercell of 208 atoms whose images lie 10.9 Å apart. There, at one mean-value k-point, away from Γ, VASP relaxed 28 defect structures with PBEsol, and then, with r²SCAN, the best at each charge that the defect held. A relaxation stops, often at its first step in the second functional, once it is predicted to gain under 4 meV more in the first or 8 meV in the second, and that gain is counted. One that runs out of steps may have up to 50 meV left. The size correction (after Kumagai and Oba) uses a static permittivity of 31 to 56 by axis. Of three sites it is on the one that is lowest at a charge of −2, by 0.06 and 0.64 eV in PBEsol. Its other charges were started only there, and on another site its levels may differ. Of the nine sites that O has, only three were calculated.", "VASP then ran HSE06 on six of the defect's structures and on the perfect cell, with the atoms held. Those are the states that were stable in r²SCAN or might become so, and the hybrid hasn't tested any other charge. The valence-band top is the perfect cell's highest level, moved by r²SCAN's step from its k-point to the true top, and the gap of 3.6 eV is HSE06's by our DFT code. These values leave out spin–orbit coupling, which narrows the ground state's gap by 0.09 eV.", "As the Fermi level rises through the gap, the defect's charge seems to go from +4 to −2. (+4/−2) isn't settled: at a charge of +3, the search for a trapped electron found only one that has at most a quarter of its orbital on any one atom, and whose depth this method can't give. Such a carrier can still be a small polaron that one atom shares with its neighbours. By r²SCAN or r²SCAN+rVV10, with the self-interaction taken out, most that we examined had over two thirds of their orbital on seven atoms. Whatever that state's energy, the charges +4 and +2 cross 2.95 eV above the valence-band top and 0.62 eV below the conduction-band bottom. The charge of −2 may not be stable at all, since the state at a charge of +3 may lie lower.", "Counting from the valence-band top, the study from r²SCAN's energies, in the same gap, has (+4/−2) unsettled at 2.52 eV.", "At a charge of −2, it has 4 Bi at 2.20 to 2.26 Å, where O had 4 Bi at 2.18 to 2.52 Å. At a charge of +4, it has 2 O at 1.30 Å, where O had 4 Bi at 2.18 to 2.52 Å (of which 4 Bi are now 2.58 to 4.27 Å away), and lies 1.8 Å off the site, and one O atom has moved 1.0 Å towards the defect's site.", "At a charge of +4, HSE06 leaves a force of 1.0 eV/Å, net of any in the perfect cell, on an atom, so that state might gain up to some tenths of an eV by relaxing.", "These further numbers aren't settled. By HSE06's own states, at +4, +2, +1, 0, −1 and −2, (+4/−2) lies 1.00 eV below the conduction-band bottom.", "No charge more positive than +4 was calculated, though it may reach one, so a level may be missing. Only the nearest neighbours are listed, so longer bonds may be left out.", "The remaining notes are on the crystal's structure and ground state.", "The crystal's relaxation began in space group Pna2_1 with 52 atoms in the primitive cell, and ended within 0.03 Å of the higher symmetry of space group Pbcn.", "Without spin–orbit coupling, a wide gap in r²SCAN of an oxide of Bi is typically within about 10% of the measured edge of absorption."]}, "run_times": {"this_property": ["Our DFT code, r²SCAN single point (52 atoms, 18 k-points): 45 s on 4 vCPUs (AMD EPYC).", "Our DFT code, r²SCAN single point (52 atoms, 50 k-points): 35 s on 16 vCPUs (AMD EPYC).", "Our DFT code, HSE06 single point with band energies (52 atoms, 18 k-points, bands at 4 k-points): 6.8 min on 32 vCPUs (AMD EPYC).", "Our DFT code, r²SCAN single point with band energies (52 atoms, 30 k-points, bands at 4 k-points): 36 s on 16 vCPUs (AMD EPYC).", "Our DFT code, r²SCAN DFPT Γ-point phonons, permittivity and Born charges with their ground state (52 atoms, 24 k-points, further k-points of its own for the field's response): 12 min on 16 vCPUs (AMD EPYC).", "pydefect, finite-size charge corrections, 42 runs: 2 to 7 s each on 4 vCPUs, summing to 2.8 min.", "Its runs, timed or not, include those on the perfect crystal, and the semilocal search for the defect's structures."]}}